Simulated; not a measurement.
{"formula": "Fr5AuO2Te", "space_group": "P4/mmm", "property": "electric field gradients and quadrupole couplings", "method": {"name": "r²SCAN+rVV10", "program": "dft", "known_error": "These runs use's own PAW data, which differ from the ground state's."}, "notes": ["The gradients are for atoms at rest. Vzz is the tensor's principal value of largest size. A coupling is the size of eQVzz/h, for the isotope's tabulated quadrupole moment Q (Stone, IAEA, INDC(NDS)-0833, 2021). A site's number counts its element's sites in the structure's order.", "Spin–orbit coupling is left out, which can move the gradients at and beside Au and Te. In our tests it moved some heavy elements' by next to nothing, and Bi's in Bi₂Se₃ by over half.", "We haven't compared a gradient at Fr1 and Fr2 with measurement, so the known error doesn't cover it.", "The remaining notes are on the crystal's structure and ground state.", "Nearly all the compounds of Fr from which the hull is built are copies of like elements' compounds, so a missing competing phase is likelier than usual.", "Without spin–orbit coupling, a narrow gap in r²SCAN+rVV10 of a compound of Sb, Te, Hg or Tl can be too wide as well as too narrow."], "structure": {"cell": {"a": 6.053, "c": 9.849}, "sites": [["Fr", "1a", 0, 0, 0], ["Fr", "4i", 0, 0.5, 0.2722], ["Au", "1b", 0, 0, 0.5], ["O", "2g", 0, 0, 0.2966], ["Te", "1c", 0.5, 0.5, 0]], "relaxed_in": "r²SCAN+rVV10", "starting_structure": "a guess, made by putting other elements into another crystal's structure, with its cell estimated from like compounds, by learned potentials and a fit to DFT's volumes"}, "values": {"sites": {"Fr1": {"Vzz_1e21_V_per_m2": -41.1, "asymmetry": 0.0}, "Fr2": {"Vzz_1e21_V_per_m2": -49.8, "asymmetry": 0.06}, "Au": {"Vzz_1e21_V_per_m2": -61.3, "asymmetry": 0.0, "Vzz_axis": "along c (towards a neighbouring O)", "isotope": "197Au", "quadrupole_coupling_size_MHz": 810, "highest_NQR_line_MHz": 405}, "O": {"Vzz_1e21_V_per_m2": 11.0, "asymmetry": 0.0, "isotope": "17O", "quadrupole_coupling_size_MHz": 6.78, "highest_NQR_line_MHz": 2.03}, "Te": {"Vzz_1e21_V_per_m2": 0.53, "asymmetry": 0.0}}}, "ground_state": {"method": "r²SCAN+rVV10", "program": "dft", "energy_above_hull_meV_per_atom": 0, "magnetic_order": "none"}, "notes_on_the_results": {"notes": ["By Löwdin's projections in the DFT code, Au's d orbitals hold 9.51 electrons, and dxy + dx²−y² − (dxz + dyz)/2 − dz² is +0.45, with z along the axis of Vzz. These counts move charge from anions to cations, so they compare only between sites with like neighbours, and to about 0.03 electron. A positive imbalance makes Vzz more positive, but uneven p orbitals, which aren't counted, often outweigh it.", "The gradient at Au is less sure than the known error says. Those of linear gold(I) were 11 to 38% too small, and those of square-planar gold(III) up to 1.9 mm/s off, most of all where the measured one is near zero."]}, "run_times": {"this_property": ["r²SCAN+rVV10 single point with electric field gradients (9 atoms, 100 k-points): 30 s on 4 vCPUs (Intel Xeon).", "r²SCAN+rVV10 single point (9 atoms, 100 k-points): 51 s on 4 vCPUs (Intel Xeon).", "Together these used 5.4 vCPU-minutes."]}}